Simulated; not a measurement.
{"property": "segregation of a dopant, solute or vacancy to a planar fault", "host": "Ru", "host_structure": "fcc", "fault": "coherent twin boundary on (1 1 1)", "guest": "Zr on a site of Ru", "series": ["Guests on sites of Ru at the coherent twin boundary on (1 1 1) in fcc Ru"], "definition": "A segregation energy is that of the cell with the guest at a site, less that with it at the reference, 8.7 Å from the fault's middle. A negative one means that the fault binds the guest.", "method": "r²SCAN, with plane waves and PAW, in a fixed periodic cell of 192 sites, in which the faults lie 17 Å apart and the guest 9.3 Å from its images. The learned potential PET-MAD, which knows no charge, relaxed 15 starts, with the guest or its neighbours pushed off each site. r²SCAN relaxed every atom, from each ideal site, keeping each start's symmetry. The plane waves faded out smoothly about a cutoff of 450 eV, with Gaussian smearing of 0.2 eV, and energies are taken to zero width. It was relaxed on 4×4×1 k-points, and its energy is on 7×7×2. The DFT code's search for lower electronic states ran on each final structure, on the coarser mesh, and included magnetic ones. PBEsol and RPBE repeated the main sites as single points on r²SCAN's structures, at 360 and 360 eV. The structures were scaled by 0.996 for PBEsol and 1.012 for RPBE, which brings the pure host to that functional's own volume. There is no spin–orbit coupling, and no vibration or temperature. Neighbours are listed out to 3.27 Å, or to 1.22 times the nearest one's distance if that is more.", "known_errors": "No segregation energy has been checked directly. The changes that they imply in an intrinsic fault's energy missed their check against four measured alloys of Cu and Ag, with 5 to 10% of solute: all fell, as measured, but the median error was 75% (8 mJ/m²), and the three of Cu fell too far. Wider or longer cells, or denser k-meshes, moved the energies of ten substitutional solutes in nonmagnetic elemental metals by 0.005 eV (5%) on average, and at most by 0.02. Larger cells weren't tried in compounds. A search with three times the starts and no symmetry changed one of 13 cases drawn at random, none of them an interstitial, by over 0.01 eV. That was Ni in TiN, by 0.06, which can leave its site in several directions. A metal's expansion is an estimate, corrected by the finer mesh's stress and a guessed stiffness, and can differ by 0.05 Å from its relaxed structure's.", "segregation_energy_on_the_site_nearest_the_fault's_middle_eV": {"r2SCAN": 0.274, "PBEsol": 0.245, "RPBE": 0.248}, "agreement": "The methods agree on the sign. They span 0.029, or 11% of their mean size.", "lowest_site_near_the_fault": {"height_ang": -4.36, "segregation_energy_eV": {"r2SCAN": -0.1, "PBEsol": -0.099, "RPBE": -0.089}}, "sites": [{"height_ang": 0.0, "segregation_energy_eV": {"r2SCAN": 0.274, "PBEsol": 0.245, "RPBE": 0.248}, "r2SCAN": {"without_the_guest": {"stacking": "hexagonal", "neighbours_ang": "6 Ru at 2.638, 6 Ru at 2.677", "bader_charge_e": 0.01}, "neighbours_ang": "6 Ru at 2.719, 6 Ru at 2.748", "move_off_the_site_ang": 0.0, "bader_charge_e": 1.58, "segregation_on_the_coarser_mesh_eV": 0.271}}, {"height_ang": -2.14, "segregation_energy_eV": {"r2SCAN": 0.071, "PBEsol": 0.054, "RPBE": 0.065}, "r2SCAN": {"without_the_guest": {"stacking": "cubic", "neighbours_ang": "3 Ru at 2.638, 6 Ru at 2.677, 3 Ru at 2.709", "bader_charge_e": 0.0}, "neighbours_ang": "3 Ru at 2.740, 9 Ru at 2.759", "move_off_the_site_ang": 0.06, "bader_charge_e": 1.58, "segregation_on_the_coarser_mesh_eV": 0.072}}, {"height_ang": -4.36, "segregation_energy_eV": {"r2SCAN": -0.1, "PBEsol": -0.099, "RPBE": -0.089}, "r2SCAN": {"without_the_guest": {"stacking": "cubic", "neighbours_ang": "3 Ru at 2.661, 6 Ru at 2.677, 3 Ru at 2.709", "bader_charge_e": -0.01}, "neighbours_ang": "6 Ru at 2.753, 3 Ru at 2.767, 3 Ru at 2.801", "move_off_the_site_ang": 0.01, "bader_charge_e": 1.6, "segregation_on_the_coarser_mesh_eV": -0.116}}, {"height_ang": -6.53, "segregation_energy_eV": {"r2SCAN": 0.017}, "r2SCAN": {"without_the_guest": {"stacking": "cubic", "neighbours_ang": "3 Ru at 2.661, 6 Ru at 2.677, 3 Ru at 2.682", "bader_charge_e": 0.01}, "neighbours_ang": "6 Ru at 2.754, 3 Ru at 2.766, 3 Ru at 2.779", "move_off_the_site_ang": 0.0, "bader_charge_e": 1.6, "segregation_on_the_coarser_mesh_eV": 0.013}}, {"height_ang": -8.72, "role": "the reference", "stands_at_eV": 0.0, "r2SCAN": {"without_the_guest": {"stacking": "cubic", "neighbours_ang": "6 Ru at 2.677, 6 Ru at 2.682", "bader_charge_e": 0.0}, "neighbours_ang": "6 Ru at 2.756, 6 Ru at 2.777", "move_off_the_site_ang": 0.0, "bader_charge_e": 1.6}}], "change_in_the_fault's_energy_for_each_percent_of_those_sites_mJ_per_m2": {"about": "It's an estimate for dilute guests spread at random, with no segregation. One part sums the energies on the 5 atomic planes of Ru nearest the fault, and is uncertain by about 2.2, from the reference alone. The other is from the fault's own stress, as each per cent changes the lattice by +0.187%, taken as alike along all axes.", "r2SCAN": -1.6, "its_parts": {"from_the_sites": 5.6, "from_the_lattice": -7.2}}, "relaxation_volume_at_the_reference_from_the_cell's_pressure_r2SCAN_ang3": 7.6, "clean_fault_r2SCAN": {"energy_mJ_per_m2": -252, "expansion_along_the_normal_ang": -0.04, "volume_for_each_site_ang3": 13.53}, "perfect_crystal_r2SCAN": {"space_group": "Fm-3m (225)", "unstrained_cell_to_which_the_indices_refer": {"a_ang": 3.786, "b_ang": 3.786, "c_ang": 3.786, "alpha": 90.0, "beta": 90.0, "gamma": 90.0}, "bulk_modulus_at_fixed_shape_and_sites_GPa": 332}, "structures_r2SCAN": {"about": "The atoms are those nearest the guest, in Å from it, with z along the fault's normal.", "cell_ang": [[8.031, -4.636, 0.0], [0.0, 9.273, 0.0], [0.0, 0.0, 34.883]], "at_a_height_of_0.0_ang": ["Zr 0.000 0.000 0.000", "Ru 1.356 2.356 0.000", "Ru 2.719 -0.004 0.000", "Ru -1.363 -2.352 0.000", "Ru 1.363 -2.352 0.000", "Ru -2.719 -0.004 0.000", "Ru -1.356 2.356 0.000", "Ru -1.395 0.806 -2.226", "Ru -1.395 0.806 2.226", "Ru 0.000 -1.611 -2.226", "Ru 0.000 -1.611 2.226", "Ru 1.395 0.806 -2.226", "Ru 1.395 0.806 2.226", "Ru -2.660 -1.536 -2.132", "Ru -2.660 -1.536 2.132", "Ru 2.660 -1.536 -2.132", "Ru 2.660 -1.536 2.132", "Ru 0.000 3.071 -2.132", "Ru 0.000 3.071 2.132", "Ru -2.688 3.085 -2.147", "Ru -2.688 3.085 2.147", "Ru 1.328 -3.871 -2.147", "Ru 1.328 -3.871 2.147", "Ru 4.014 2.318 0.000", "Ru 0.000 -4.635 0.000", "Ru -4.014 2.318 0.000", "Ru -1.331 -0.768 -4.376", "Ru -1.331 -0.768 4.376", "Ru 0.000 1.537 -4.376", "Ru 0.000 1.537 4.376"], "at_the_reference": ["Zr 0.000 0.000 0.000", "Ru 1.378 2.387 0.000", "Ru 2.756 0.000 0.000", "Ru -1.378 -2.387 0.000", "Ru 1.378 -2.387 0.000", "Ru -2.756 0.000 0.000", "Ru -1.378 2.387 0.000", "Ru 1.382 0.798 -2.273", "Ru -1.382 -0.798 2.273", "Ru 1.382 -0.798 2.273", "Ru 0.000 -1.596 -2.273", "Ru 0.000 1.596 2.273", "Ru -1.382 0.798 -2.273", "Ru 2.650 1.530 2.175", "Ru -2.650 -1.530 -2.175", "Ru 0.000 -3.060 2.175", "Ru 2.650 -1.530 -2.175", "Ru -2.650 1.530 2.175", "Ru 0.000 3.060 -2.175", "Ru 4.015 2.318 0.000", "Ru 0.000 4.636 0.000", "Ru 4.015 -2.318 0.000", "Ru -4.007 -0.783 2.203", "Ru 2.682 3.079 -2.203", "Ru -2.682 -3.079 2.203", "Ru 4.007 0.783 -2.203", "Ru -1.326 -3.862 -2.203", "Ru 2.682 -3.079 2.203", "Ru 1.326 -3.862 -2.203", "Ru 4.007 -0.783 2.203"]}, "run_times": ["r²SCAN relaxation of the perfect crystal, in the DFT code (1 atoms): 14 s on 8 vCPUs (AMD EPYC).", "r²SCAN relaxation of a fault, with single points of it and of the perfect crystal, in the DFT code (16 atoms): 452 s on 16 vCPUs (AMD EPYC).", "a search of a guest's sites and forms on the learned potential PET-MAD (192 atoms): 60 s on 16 vCPUs (Intel Xeon).", "r²SCAN runs of the wide cell without a guest, in the DFT code, 2 runs (192 atoms): 112 to 582 s each on 16 vCPUs (AMD EPYC).", "r²SCAN relaxation and single point of a guest at one site, in the DFT code, 5 runs (192 atoms): 1,570 to 2,355 s each on 32 vCPUs (AMD EPYC, Intel Xeon).", "PBEsol search for the perfect crystal's volume, in the DFT code (1 atoms): 8 s on 8 vCPUs (AMD EPYC).", "PBEsol single points on r²SCAN's structures, in the DFT code, 4 runs (192 atoms): 812 to 2,859 s each on 16 vCPUs (AMD EPYC 9755, Intel Xeon, Intel Xeon 6975P-C).", "RPBE search for the perfect crystal's volume, in the DFT code (1 atoms): 7 s on 8 vCPUs (AMD EPYC).", "RPBE single points on r²SCAN's structures, in the DFT code, 4 runs (192 atoms): 855 to 2,479 s each on 16 vCPUs (Intel Xeon, Intel Xeon 6975P-C, Intel Xeon Platinum 8375C)."]}